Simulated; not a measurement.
{"formula": "SrPtGaAl2", "space_group": "I4mm", "property": "Bader charges", "method": {"name": "r²SCAN, with Bader's analysis of the density", "program": "our DFT code", "known_error": "In our tests on over 100 crystals, our DFT code's and VASP's mean charges of an element differed by 0.01 e in the median, and by about 0.3 e at most, in perchlorates, where our DFT code's match a calculation with all the electrons."}, "notes": ["A Bader charge is not an oxidation state: in a salt it's usually smaller, and in an alloy it also counts how the atoms share the space.", "Our own script averages the atoms' charges, and gives any maximum of the density on a bond between two like atoms of a non-metal or metalloid to those atoms.", "Electrons between the atoms, as in an electride, count as an atom's unless the density has a maximum there.", "The values leave out spin–orbit coupling."], "structure": {"cell": {"a": 4.303, "c": 10.971}, "sites": [["Sr", "2a", 0, 0, 0], ["Pt", "2a", 0, 0, 0.3679], ["Ga", "2a", 0, 0, 0.6026], ["Al", "4b", 0, 0.5, 0.2499]], "relaxed_in": "r²SCAN", "starting_structure": "a calculated one from the Open Quantum Materials Database"}, "values": {"mean_charges_e": {"Sr": 1.37, "Pt": -2.92, "Ga": -1.34, "Al": 1.44}, "mean_basin_volumes_Å3": {"Sr": 18.2, "Pt": 35.4, "Ga": 26.7, "Al": 10.6}}, "ground_state": {"method": "r²SCAN", "program": "our DFT code", "energy_above_hull_meV_per_atom": 36, "magnetic_order": "none"}, "run_times": {"this_property": ["Our DFT code, r²SCAN single point with Bader charges (5 atoms, 864 k-points): 16 s on 4 vCPUs (AMD EPYC)."]}}